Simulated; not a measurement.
{"formula": "Ca2Ru3CuGe4", "space_group": "P-4m2", "property": "plasma frequency and Fermi velocity", "method": {"name": "r²SCAN", "program": "The DFT code and BoltzTraP2 26.3.1", "known_error": "In our tests on 28 metals, its plasma frequencies missed the measured ones by 13% in the median and were mostly too high, most of all in the magnets Fe and FeSn, at 1.7 and 2.6 times the measured."}, "notes": ["The sums over the Fermi surface are at 300 K, without spin–orbit coupling. The plasma frequency is Drude's, unscreened. All electrons are taken to have one mean free path λ, which isn't calculated. Correlations that make electrons heavier are left out.", "These are the figures of the magnetic order that is given, and can change much with that order."], "caution": "Some of these results are doubtful; see the notes after them.", "values": {"plasma_frequency_eV": 3.14, "rms_fermi_velocity_1e5_m_per_s": 3.47, "resistivity_times_mean_free_path_1e-16_ohm_m2": 18.3, "lowest_plasma_frequency_eV": 2.38, "highest_plasma_frequency_eV": 3.45, "resistivity_times_mean_free_path_along_best_axis_1e-16_ohm_m2": 14.9, "resistivity_times_mean_free_path_along_worst_axis_1e-16_ohm_m2": 33.1}, "structure": {"cell": {"a": 4.159, "c": 10.34}, "sites": [["Ca", "2g", 0, 0.5, 0.2442], ["Ru", "1a", 0, 0, 0], ["Ru", "1b", 0.5, 0.5, 0], ["Ru", "1c", 0.5, 0.5, 0.5], ["Cu", "1d", 0, 0, 0.5], ["Ge", "2g", 0, 0.5, 0.6241], ["Ge", "2g", 0, 0.5, 0.8804]], "relaxed_in": "r²SCAN", "starting_structure": "a calculated one, made by putting other elements into a structure from the Materials Project or the Crystallography Open Database and relaxing it with the learned potential PET-OMat"}, "ground_state": {"method": "r²SCAN", "program": "dft", "energy_above_hull_meV_per_atom": 40, "magnetic_order": "antiferromagnetic", "kind_of_order_is_decided_in_this_method": false}, "notes_on_the_results": {"notes": ["The plasma frequency is 3.45 eV in the ab plane and 2.38 along c, with a root mean square of 3.14. On their own k-mesh, these sums have 0.56 states per eV and atom at the Fermi level.", "The resistivity times λ is 14.9 × 10⁻¹⁶ Ω m² in the ab plane and 33.1 along c, with a harmonic mean of 18.3.", "A check of the slopes at some points suggests that the interpolation makes the plasma frequency about 3% too low.", "The remaining notes are on the crystal's structure and ground state.", "The magnetic order is undecided, since the lowest states are too close to rank with confidence. Only some starts reach its moments, and DFT often gives such a metal moments that the real one lacks, so this one's may not be real."]}, "run_times": {"this_property": ["r²SCAN single point with band energies, 43 runs (20 atoms, 243 k-points, spin-polarised): from 65 s (bands at 30 k-points) to 5.9 min (bands at 395 k-points) on 16 vCPUs, summing to 3.0 h.", "BoltzTraP2, band interpolation and Boltzmann transport, 6 runs (20 atoms): from 3 s (20 bands, 30 irreducible k-points) to 89 s (22 bands, 3,159 irreducible k-points) on 4 vCPUs (Intel Xeon), summing to 2.0 min.", "BoltzTraP2, band interpolation and Boltzmann transport (20 atoms, 22 bands, 8,846 irreducible k-points): 7.1 min on 32 vCPUs (AMD EPYC).", "Together these used 52 vCPU-hours."]}}